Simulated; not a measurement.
{"formula": "Sr7Re4O19", "space_group": "C2/m", "property": "relaxed structure and formation energy", "method": {"name": "r²SCAN", "program": "dft", "known_error": "On oxides and halides in our tests, it missed measured formation enthalpies by 0.07 eV per atom and volumes by 1% on average. Its competing phases and elements may have used one too. Put on one zero, their energies agreed within 0.13 meV per atom in nine of ten, but about one magnetic run in fifty ended in another state."}, "notes": ["A learned potential took the relaxation's first steps, and DFT finished it. No distortion of lower symmetry was looked for, except any that an order of spins or orbitals brings, so the crystal may be unstable against one.", "The values with spin–orbit coupling rest on a further run, with no atom moved and the spins started along c. All the others leave it out.", "The hull is built from a list of measured and predicted phases of these elements, in the same method. Most of those were relaxed by a learned potential and then loosely by DFT, which in a few left the potential's cell as it was.", "In our tests the cohesive energies of 22 transition metals missed by 0.4 eV per atom on average, and a compound carries its elements' errors in proportion.", "A label such as Sr1 counts that element's sites, in the structure's order.", "The formation energy is relative to fcc Sr (ferromagnetic in r²SCAN, unlike the real metal; the moments lower that metal by about 8 meV per Sr atom), hcp Re and O₂ molecules.", "Our list of phases has no other structure of this formula, so none was compared.", "Its gap is called direct or indirect in the zone of the magnetic cell, which is twice as large as the crystal's primitive cell and folds its bands.", "Its band edges weren't searched for again with spin–orbit coupling, so its gap with that may be too wide. Its two gaps alone don't show whether spin–orbit coupling has inverted the bands.", "The magnetic orders were compared without spin–orbit coupling, which is strong on Re, and can change which is lowest.", "r²SCAN can choose the wrong magnetic order, or give one to a crystal that really has none."], "caution": "Some of these results are doubtful; see the notes after them.", "structure": {"cell": {"a": 13.668, "b": 5.581, "c": 10.385, "beta": 98.59}, "sites": [["Sr", "2a", 0, 0, 0], ["Sr", "4i", 0.0841, 0, 0.6655], ["Sr", "4i", 0.2904, 0, 0.9107], ["Sr", "4i", 0.3601, 0, 0.5437], ["Re", "4i", 0.17, 0, 0.2814], ["Re", "4i", 0.4657, 0, 0.1763], ["O", "2b", 0, 0.5, 0], ["O", "4i", 0.1017, 0, 0.4291], ["O", "4i", 0.1952, 0, 0.1151], ["O", "4i", 0.4543, 0, 0.3538], ["O", "8j", 0.0704, 0.2558, 0.2156], ["O", "8j", 0.1248, 0.255, 0.8741], ["O", "8j", 0.2436, 0.2603, 0.6532]], "relaxed_in": "r²SCAN", "before_relaxation": {"source": "a measured one from the Crystallography Open Database", "space_group": "C2/m", "cell": {"a": 13.643, "b": 5.605, "c": 10.375, "beta": 98.35}, "sites": [["Sr", "2a", 0, 0, 0], ["Sr", "4i", 0.0839, 0, 0.6588], ["Sr", "4i", 0.2923, 0, 0.9061], ["Sr", "4i", 0.3593, 0, 0.547], ["Re", "4i", 0.172, 0, 0.2836], ["Re", "4i", 0.4646, 0, 0.181], ["O", "2b", 0, 0.5, 0], ["O", "4i", 0.108, 0, 0.429], ["O", "4i", 0.19, 0, 0.11], ["O", "4i", 0.452, 0, 0.355], ["O", "8j", 0.074, 0.26, 0.213], ["O", "8j", 0.124, 0.248, 0.876], ["O", "8j", 0.24, 0.248, 0.657]]}}, "values": {"formation_energy_eV_per_atom": -2.57, "energy_above_hull_meV_per_atom": 0, "cohesive_energy_eV_per_atom": 5.79, "band_gap_eV": 0.26, "gap_is_direct": false, "least_direct_gap_eV": 0.31, "density_g_per_cm3": 7.05, "volume_Å3_per_atom": 13.05, "magnetic_order": "antiferromagnetic", "kind_of_order_is_decided_in_this_method": true, "net_moment_μB_per_formula_unit": 0.0, "formation_energy_with_spin_orbit_eV_per_atom": -2.563, "band_gap_with_spin_orbit_eV": 0.17, "dimensions_of_bonding": 3, "is_polar": false, "nearest_neighbours_Å": {"Re–O": 1.81, "Sr–O": 2.5}, "neighbours": {"Sr1": "12 O at 2.70 to 2.79 Å [SrO₁₂ cuboctahedron]", "Sr2 and Sr4": "10 O at 2.50 to 2.97 Å", "Sr3": "12 O at 2.65 to 3.03 Å [SrO₁₂ anticuboctahedron]", "Re1 and Re2": "6 O at 1.81 to 2.02 Å [ReO₆ octahedron, uneven bonds, angles 83 to 99°]", "O1 and O5": "2 Re at 1.96 to 2.02 Å (171 to 180° apart) and 4 Sr at 2.71 to 2.97 Å", "O2, O3, O4 and O6": "1 Re at 1.81 to 1.91 Å and 4 Sr at 2.50 to 2.84 Å", "O7": "1 Re at 1.85 Å and 4 Sr (3 at 2.55 to 2.67 and 1 at 3.03 Å)"}, "shortest_distances_of_other_pairs_Å": {"Sr–Re": 3.36, "Sr–Sr": 3.51, "Re–Re": 3.91}, "lowest_mixture_of_other_formulas": [{"formula": "Sr5Re2O12", "space_group": "R-3c", "share_of_atoms": 0.686, "formation_energy_eV_per_atom": -2.682, "structure_is_from": "the Materials Project"}, {"formula": "SrReO3", "space_group": "C2/m", "share_of_atoms": 0.222, "formation_energy_eV_per_atom": -2.375, "structure_is_by_analogy": true}, {"formula": "SrRe2O8", "space_group": "R-3", "share_of_atoms": 0.092, "formation_energy_eV_per_atom": -2.192, "structure_is_by_analogy": true}], "energy_above_that_mixture_meV_per_atom": -1}, "measured": ["Measured at an unlisted temperature: a = 13.643 Å, b = 5.605 Å, c = 10.375 Å and β = 98.35° (Bramnik et al., Journal of Solid State Chemistry 160, 45, 2001; COD 1525711). The relaxed volume is 0.2% smaller. In the measured cell, the relaxed fractional coordinates put every atom within 0.10 Å of its measured place.", "Measured: volume 13.08 Å³/atom (diffraction)."], "notes_on_the_results": {"notes": ["Through its 10 to 12 O, each Sr shares faces with 5 to 8 Sr and 3 to 6 Re, edges with 0 to 4 Sr and 0 to 1 Re, and corners with 6 to 9 Sr and 0 to 3 Re. Through its 6 O, Re1 shares faces with 6 Sr, an edge with 1 Sr, and corners with 4 Sr and 2 Re (Re–O–Re 171°). Through its 6 O, Re2 shares faces with 7 Sr, and corners with 3 Sr and 3 Re (Re–O–Re 171 to 180°).", "The relaxed crystal is itself among the listed phases, one from the Materials Project, and the Materials Project or the COD lists a sample in its space group.", "In its magnetic order, a distortion strains the crystal by up to 0.2% and shifts atoms by up to 0.01 Å, which is averaged out in the structure that is given.", "Without a U, the gap in r²SCAN of a compound with moments on an open d shell can be several times too narrow."]}, "run_times": {"relaxation_and_ground_state": ["The learned potential PET-MAD, first guess at the structure, which DFT may not use (30 atoms): 17 s on 4 vCPUs (AMD EPYC).", "r²SCAN single point, 33 runs: from 10 s (30 atoms, 72 k-points, light settings) to 2.8 min (60 atoms, 120 k-points, spin-polarised) on 16 vCPUs (AMD EPYC), summing to 24 min.", "r²SCAN relaxation, 3 runs (spin-polarised): from 60 s (30 atoms, 98 k-points, 6 steps) to 4.0 min (60 atoms, 60 k-points, 11 steps) on 16 vCPUs (AMD EPYC), summing to 7.0 min.", "r²SCAN single point, 3 runs (30 atoms, 72 k-points, spin-polarised, light settings): 56 s to 4.0 min each on 16 vCPUs (AMD EPYC), summing to 6.8 min.", "r²SCAN single point with band energies, 5 runs (60 atoms, spin-polarised): from 49 s (18 k-points, bands at 13 k-points) to 7.2 min (120 k-points, bands at 131 k-points) on 16 vCPUs (AMD EPYC), summing to 20 min.", "r²SCAN+SOC single point with band energies (60 atoms, 18 k-points, bands at 13 k-points): 32 min on 16 vCPUs (AMD EPYC).", "Together these used 24 vCPU-hours."]}}